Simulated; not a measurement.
{"formula": "C9H5Cl2NO", "space_group": "P2/c", "property": "effective masses", "method": {"name": "r²SCAN+rVV10 without spin–orbit coupling or phonons, as the bare bands' conductivity masses, averaged over each edge's carriers at 300 K", "program": "The DFT code and BoltzTraP2 26.3.1"}, "notes": ["A carrier's mass is the harmonic mean over directions.", "The distance to the next band is the least at one k-point, among the states within 0.1 eV of the edge.", "A density-of-states mass gives the effective density of states at 300 K, and can lie under the conductivity mass where a band isn't parabolic.", "Values are capped at 50 mₑ. A heavier mass is only rough, and the interpolation's noise can make it far too light.", "Coordinates of k are in the reciprocal axes of the conventional cell.", "The remaining notes are on the crystal's structure and ground state.", "In a crystal of molecules, the gap in r²SCAN+rVV10 was typically 35 to 45% narrower than by G₀W₀ in our tests."], "structure": {"cell": {"a": 15.451, "b": 3.746, "c": 16.02, "beta": 118.52}, "sites": [["C", "4g", 0.0589, 0.093, 0.4309], ["C", "4g", 0.136, 0.1843, 0.5207], ["C", "4g", 0.1654, 0.1547, 0.8841], ["C", "4g", 0.1781, 0.3239, 0.811], ["C", "4g", 0.2306, 0.0975, 0.5419], ["C", "4g", 0.2484, 0.0792, 0.9742], ["C", "4g", 0.2727, 0.4221, 0.8318], ["C", "4g", 0.3428, 0.186, 0.99], ["C", "4g", 0.3548, 0.3552, 0.9204], ["H", "4g", 0.017, 0.1549, 0.0885], ["H", "4g", 0.0409, 0.2617, 0.7127], ["H", "4g", 0.1212, 0.3189, 0.5724], ["H", "4g", 0.2921, 0.1636, 0.6104], ["H", "4g", 0.4268, 0.4354, 0.9317], ["O", "4g", 0.103, 0.3897, 0.7254], ["N", "4g", 0.0725, 0.07, 0.865], ["Cl", "4g", 0.2915, 0.3758, 0.2449], ["Cl", "4g", 0.4453, 0.1013, 0.0988]], "relaxed_in": "r²SCAN+rVV10", "starting_structure": "a measured one from the Crystallography Open Database"}, "values": {"electron_mass_mₑ": 6.7, "electron_masses_by_direction_mₑ": {"along b": 4.0, "at 18° from c": 7.4, "at 18° from the normal to the bc plane": 16}, "electron_density_of_states_mass_mₑ": 4.6, "effective_density_of_conduction_states_at_300_K_per_cm3": 2.5e+20, "conduction_bottom_at": "Γ", "distance_to_the_next_conduction_band_eV": 0.0, "hole_mass_mₑ": 6.5, "hole_masses_by_direction_mₑ": {"along b": 3.2, "at 6° from the normal to the bc plane": 7.1, "at 6° from c": "over 50"}, "hole_density_of_states_mass_mₑ": 6.1, "effective_density_of_valence_states_at_300_K_per_cm3": 3.8e+20, "valence_top_at": "zone-boundary point k = (0.5, 0, 0)", "distance_to_the_next_valence_band_eV": 0.0}, "ground_state": {"method": "r²SCAN+rVV10", "program": "dft", "energy_above_hull_meV_per_atom": 282, "magnetic_order": "none"}, "notes_on_the_results": {"notes": ["The valence band comes within 0.02 eV of its top at Γ too.", "Holes, whose edge lies at the zone-boundary point k = (0.5, 0, 0): 3.22 mₑ along b, 7.14 at 6° from the normal to the bc plane and 130 at 6° from c, with a harmonic mean of 6.54. Their band comes within 0.02 eV of that edge at Γ, where the gap counts as direct. Their density-of-states mass, with all bands and valleys, is 6.09 mₑ. At the edge's own wavevector, the next band lies 0.04 eV lower. Among the states within 0.1 eV of the edge, that vertical distance falls to zero."], "on_the_method": {"known_error": "We have no test on crystals of molecules or on bands as narrow as its electrons' and holes', whose masses depend strongly on the functional, and whose real carriers often hop as small polarons."}}, "run_times": {"this_property": ["r²SCAN+rVV10 single point with band energies, 6 runs (72 atoms, 18 k-points): from 18 s (bands at 23 k-points) to 2.8 min (bands at 320 k-points) on 16 vCPUs (Intel Xeon), summing to 7.1 min.", "BoltzTraP2, band interpolation and Boltzmann transport (72 atoms, 8 bands, 130 irreducible k-points): 3 s on 4 vCPUs (AMD EPYC).", "Together these used 1.9 vCPU-hours."]}}